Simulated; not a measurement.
{"formula": "Ca2ZnSi2O7", "space_group": "P-42_1m", "property": "relaxed structure and ground state", "method": {"name": "r²SCAN+D4", "program": "dft", "in_general": "The crystal is relaxed with density functional theory in a plane-wave PAW code, using r²SCAN+D4, with spin. That is r²SCAN, a meta-GGA functional, with the D4 correction for dispersion forces. DFT starts from a learned potential's guess (PET-MAD or PET-OMat) where that lies near the starting structure, and from the starting structure too where the guess goes far. A few collinear magnetic orders are tried wherever a moment survives, and the relaxation keeps the starting symmetry unless such an order lowers it. All this is at 0 K, for perfectly ordered crystals, without zero-point energy, spin–orbit coupling or a Hubbard U. D4 adds an attraction between pairs of atoms, whose strength goes by their elements, their numbers of neighbours and their estimated charges, and a term for triples. For many elements the pairs' strength can change abruptly with the number of neighbours, which put steps of up to 40 meV per atom in the energies of their measured crystals as we scaled the cells. Such steps turned up with Be, Na, Mg, K, Ca, Cr, Mn, Fe, Co, Ni, Rb, Sr, Tc, Ru, Pd, In, Sn, Cs, Ba, Eu, Re, Os, Tl and Pb, though seldom with some of them. Smaller ones, of up to about 7 meV per atom, also turned up with some of the other elements, most often Mo and W."}, "notes": ["The dispersion term of r²SCAN+D4 can change abruptly with an atom's number of neighbours. As we scaled measured crystals' cells, this put steps of up to 25 meV per atom in the energies of some with Ca. We didn't check this crystal or its elements' references for such a step. One could make its cell and energy wrong."], "structure": {"cell": {"a": 7.786, "c": 4.975}, "sites": [["Ca", "4e", 0.1677, 0.6677, 0.4967], ["Zn", "2a", 0, 0, 0], ["Si", "4e", 0.3588, 0.8588, 0.0664], ["O", "2c", 0, 0.5, 0.8162], ["O", "4e", 0.3583, 0.8583, 0.7456], ["O", "8f", 0.0823, 0.1848, 0.7784]], "relaxed_in": "r²SCAN+D4", "starting_structure": "a measured one from the Crystallography Open Database", "before_relaxation": {"space_group": "P-42_1m", "cell": {"a": 7.828, "c": 5.014}, "sites": [["Ca", "4e", 0.1678, 0.6678, 0.4939], ["Zn", "2a", 0, 0, 0], ["Si", "4e", 0.3607, 0.8607, 0.0606], ["O", "2c", 0, 0.5, 0.8229], ["O", "4e", 0.36, 0.86, 0.7449], ["O", "8f", 0.0818, 0.1885, 0.7847]]}}, "values": {"volume_Å3_per_atom": 12.57, "density_g_per_cm3": 3.45, "formation_energy_eV_per_atom": -3.029, "band_gap_eV": 4.76, "least_direct_gap_eV": 5.03, "magnetic_order": "none"}, "measured": ["Measured at an unlisted temperature: a = 7.828 Å and c = 5.014 Å (Louisnathan, Zeitschrift für Kristallographie 130, 427, 1969; COD 9008187). The relaxed volume is 1.8% smaller. In the measured cell, the relaxed fractional coordinates put every atom within 0.05 Å of its measured place."], "notes_on_the_results": {"notes": ["Relaxed Ca₂ZnSi₂O₇: space group P-42_1m, 24 atoms in the primitive cell, 12.57 Å³ per atom, 3.45 g/cm³", "Neighbours: Ca has 8 O at 2.38 to 2.70 Å. Zn has 4 O at 1.92 Å [ZnO₄ tetrahedron]. Si has 4 O (1 at 1.60, 2 at 1.63 and 1 at 1.66 Å) [SiO₄ tetrahedron, angles 101 to 118°]. O1 has 2 Si at 1.66 Å (139° apart) and 2 Ca at 2.44 Å. O2 has 1 Si at 1.60 Å and 3 Ca (1 at 2.44 and 2 at 2.70 Å). O3 has 1 Si at 1.63 Å, 1 Zn at 1.92 Å (Si–O–Zn 116°) and 2 Ca at 2.38 and 2.66 Å. The shortest Ca–Si distance is 3.00 Å, Zn–Si 3.02 Å, Si–Si 3.11 Å, Ca–Ca 3.69 Å and Ca–Zn 3.81 Å.", "Formation energy: −3.029 eV per atom, from fcc Ca (space group Fm-3m), hcp Zn (space group P6_3/mmc), Si (space group Fd-3m) and O₂ molecules.", "Magnetism: no moments survive from a start with parallel spins.", "Band gap (r²SCAN+D4): 4.76 eV, indirect, from Z to Γ. The least direct gap is 5.03 eV, at Γ."]}, "run_times": {"this_calculation": ["The learned potential PET-MAD, first guess at the structure, which DFT may not use (24 atoms): 10 s on 4 vCPUs (Intel Xeon).", "r²SCAN+D4 single point, 2 runs (24 atoms): 17 s (128 k-points) and 29 s (45 k-points, spin-polarised) on 4 vCPUs.", "r²SCAN+D4 relaxation (24 atoms, 45 k-points, 6 steps): 9 s on 16 vCPUs (AMD EPYC).", "r²SCAN+D4 single point with band energies (24 atoms, 45 k-points, bands at 43 k-points): 8 s on 16 vCPUs (AMD EPYC).", "r²SCAN+D4 single point with band energies, 2 runs (24 atoms, 45 k-points): 15 s (bands at 7 k-points) and 18 s (bands at 13 k-points) on 4 vCPUs (AMD EPYC).", "Together these used 10 vCPU-minutes."]}}